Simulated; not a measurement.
{"formula": "SiC", "space_group": "P6_3mc", "property": "a dopant's or impurity's charge states, levels and formation energy", "of": {"defect": "Sb on C's site", "site": ["C", "2b", "1/3", "2/3", 0.4381]}, "series": ["Guests on C's site in SiC (P6_3mc)", "Sb on C's site in different crystals"], "results": {"r²SCAN": {"method": {"name": "r²SCAN supercell at one k-point, searched from several starting structures in PBEsol, corrected for its size, and set against HSE06's band edges, with the energies of the states that are stable or nearly so from a larger supercell of 184 atoms", "program": "VASP 6.6.1 for the supercells and the alignment of the band edges, and our DFT code for the host's permittivities, gap in HSE06 and competing phases, with our own scripts for the search, the relaxations and the size correction", "known_error": "As it's run here, 16 levels of single donors were 0.12 eV from measured ones on average, or 39% of their mean depth. It gave no value for 4 more, which may be the harder ones. The tests of the method as it's run here weren't blind: the calculation, and our rules for which values count, were refined after results on those cases had been seen, though nothing was fitted to them. With earlier builds and no larger supercell, a blind test missed our pass mark on 20 donors, whose depths were 0.15 eV from measured ones on average (75% of the mean depth). Formation energies were checked only for 8 interstitial 3d metals in Si, and were 0.43 eV (16%) from measured ones on average, and mostly too low.", "formation_energies": "They are VASP's, all lowered by 0.12 eV, which is our DFT code's difference from it on single points at a charge of +1, each with its own elements. That is because VASP's PAW files here are lighter."}, "values": {"host_band_gap_in_HSE06_eV": 3.14, "stable_charges": [1, 0], "further_charges_may_be_stable": true, "transition_levels": [{"charges": "+1/0", "above_valence_band_eV": 3.03, "below_conduction_band_eV": 0.11, "kind": "probably a shallow donor"}], "formation_energy_with_fermi_level_at_valence_band_top_eV": {"+2": 5.2, "+1": 4.89, "0": 7.92}, "formation_energy_with_fermi_level_in_mid_gap_eV": 6.46, "growth_for_these_energies": {"favours_the_defect": "most", "chemical_potentials_from_elements_at_0_K_eV": {"Sb": 0.0, "C": -0.59}, "in_equilibrium_with": ["elemental Sb", "elemental Si"]}, "unpaired_electrons": {"+1": 0, "0": 1}}, "bader_charges": {"method": "Bader's partition of r²SCAN's density in our DFT code, on VASP's structures and spins, in units of e. They are usually much smaller than formal charges.", "by_the_cell's_charge": {"+1": {"guest": -1.68, "atom_that_it_replaces": -2.89, "nearest_neighbours": [{"element": "Si", "count": 4, "mean_charge": 2.73, "in_the_perfect_crystal": 2.89}]}, "0": {"guest": -1.66, "atom_that_it_replaces": -2.89, "nearest_neighbours": [{"element": "Si", "count": 4, "mean_charge": 2.68, "in_the_perfect_crystal": 2.89}]}}}, "second_code": {"method": "Our DFT code repeated the stable states in r²SCAN as single points on VASP's structures and spins, with its own PAW files and its own energies of the elements. It then searched each for a lower electronic state, with the spin free and the atoms held. The structures, the band edges, any change in a larger supercell and any hydrogen-like estimate are taken from the first calculation, so those aren't checked.", "levels_above_valence_band": {"(+1/0)": {"VASP_eV": 3.03, "dft_eV": 3.03, "difference_as_percent_of_the_gap": -0.1}}, "formation_energy_from_the_elements_in_mid_gap": {"VASP_eV": 7.16, "dft_eV": 7.05, "difference_as_percent": -1.6}, "search_by_charge": {"+1": "It found no state more than 0.05 eV lower.", "0": "It found no state more than 0.05 eV lower."}}}, "HSE06": {"method": {"name": "HSE06 supercell at one k-point, with the atoms relaxed from where r²SCAN left them after a search in PBEsol, and corrected for its size, with r²SCAN's changes of energy in a larger supercell of 184 atoms", "program": "Our DFT code, after the semilocal runs in VASP 6.6.1, with our own scripts for the search, the relaxations and the size correction", "known_error": "As it's run here, 19 levels of single donors were 0.10 eV from measured ones on average, or 32% of their mean depth. It gave no value for 1 more, which may be the harder ones. The tests of the method as it's run here weren't blind: the calculation, and our rules for which values count, were refined after results on those cases had been seen, though nothing was fitted to them. With an earlier build of VASP, no larger supercell and the atoms held, a blind test missed our pass mark on 20 donors, whose depths were 0.13 eV from measured ones on average (59% of the mean depth)."}, "values": {"host_band_gap_eV": 3.14, "stable_charges": [1, 0], "further_charges_may_be_stable": true, "transition_levels": [{"charges": "+1/0", "above_valence_band_eV": 2.95, "below_conduction_band_eV": 0.19, "doubt": "One of its states may have a widely spread carrier, so it is less sure"}]}}, "DD-RSH-CAM": {"method": {"name": "DD-RSH-CAM supercell at one k-point, with the atoms relaxed from where r²SCAN left them after a search in PBEsol, and corrected for its size, with r²SCAN's changes of energy in a larger supercell of 184 atoms", "program": "Our DFT code, after the semilocal runs in VASP 6.6.1, with our own scripts for the search, the relaxations and the size correction", "known_error": "As it's run here, 20 levels of single donors were 0.15 eV from measured ones on average, or 50% of their mean depth, and mostly too deep. The tests of the method as it's run here weren't blind: the calculation, and our rules for which values count, were refined after results on those cases had been seen, though nothing was fitted to them. With an earlier build of VASP, no larger supercell and the atoms held, a blind test missed our pass mark on 17 donors, whose depths were 0.19 eV from measured ones on average (79% of the mean depth)."}, "values": {"stable_charges": null, "transition_levels": null}}}, "agreement": "The functionals r²SCAN and HSE06 agree that this defect can turn positive (a donor level), and that it is stable at a charge of +1 and 0. A level counts here however deep it is, and needn't dope the crystal. Further charges may be stable in each. The defect has no settled list of charges in DD-RSH-CAM. The one level that can be compared is (+1/0): r²SCAN and HSE06 put it 96% and 94% of the way up their gaps, and differ by 2% of the gap. Levels that aren't settled in DD-RSH-CAM are left out of this comparison, and may differ more. These results aren't independent: the hybrids start from r²SCAN's structures and spins, or from each other's, and try no other charge, and r²SCAN takes HSE06's band edges.", "formation_energy_from_the_elements_in_mid_gap": {"about": "The guest comes from its element at 0 K, and any atom that it replaces returns to its own, so no compound limits their chemical potentials. The Fermi level is in the middle of HSE06's gap, and each method has its own lowest charge there. The elements have r²SCAN's structures and magnetic orders in each method, but for weak moments and moves worth under 0.05 eV, and any change that r²SCAN found in a larger supercell is added in each. Unless it's noted otherwise, the r²SCAN and rev-vdW-DF2 values are VASP's, shifted by our DFT code's difference from it on single points in r²SCAN. The HSE06 value comes from the same code and supercells as its levels, with no dispersion forces. The rev-vdW-DF2 value comes from single points in VASP on r²SCAN's structures and spins, at each charge within 0.5 eV of the lowest in r²SCAN. HSE06's and rev-vdW-DF2's formation energies haven't been checked against measurements.", "r²SCAN": {"program": "VASP, shifted towards our DFT code", "charge": 1, "energy_eV": 7.05}, "HSE06": {"program": "our DFT code", "charge": 1, "energy_eV": 6.79, "by_charge_with_fermi_level_at_valence_band_top_eV": {"+1": 5.22, "0": 8.17}}, "rev-vdW-DF2": {"program": "VASP, shifted towards our DFT code", "charge": 1, "energy_eV": 6.98}, "agreement": {"on_the_sign": "they agree", "spread_eV": 0.26, "spread_as_percent_of_the_mean_size": 4}}, "explaining_quantities": {"about": "These are for the first supercell, and the charges that came out stable, except those whose energy is only an estimate. Each functional relaxes from the last one's structure, and stops once it's predicted to gain under 8 meV more (16 in r²SCAN, after its first step), so distances may be a few hundredths of an Å off its own minimum, or still the last one's. One k-point can split bonds that should be equal, by as much as 6% for a soft centre in a narrow gap, and so a splitting of that size doesn't show a real distortion. A guest's move off its site may be false too. Orbitals are Kohn–Sham ones at the supercell's one k-point, which misses the band edges, and count from that functional's own valence-band top with no correction for the cell's charge, so they aren't transition levels. The nearest atoms needn't all be bonded.", "host_band_edges_on_r²SCAN's_structure_with_the_mean_potentials_aligned": {"r²SCAN": {"valence_band_top_eV": 0.0, "conduction_band_bottom_eV": 2.61}, "HSE06": {"valence_band_top_eV": -0.48, "conduction_band_bottom_eV": 2.66}}, "host_static_permittivity_in_r²SCAN_principal_values": [9.8, 9.8, 10.4], "r²SCAN": {"moments_and_shares": "within VASP's atomic spheres", "nearest_atoms_of_the_replaced_atom_Å": {"Si": [1.88, 1.88, 1.88, 1.89]}, "by_charge": {"+1": {"nearest_atoms_Å": {"Si": [2.3, 2.3, 2.3, 2.31]}, "guest_off_its_site_Å": 0.01, "largest_move_of_a_host_atom_Å": 0.43, "the_cell's_moment_μB": 0, "highest_filled_orbital": {"eV": 0.08, "percent_on_the_guest": 17}, "lowest_empty_orbital": {"eV": 2.68, "percent_on_the_guest": 5}}, "0": {"nearest_atoms_Å": {"Si": [2.32, 2.32, 2.32, 2.33]}, "guest_off_its_site_Å": 0.04, "largest_move_of_a_host_atom_Å": 0.46, "the_cell's_moment_μB": 1, "moment_on_the_guest_μB": 0.01, "highest_filled_orbital": {"eV": 2.4, "percent_on_the_guest": 7}, "lowest_empty_orbital": {"eV": 2.75, "percent_on_the_guest": 5}}}}, "HSE06": {"moments_and_shares": "Hirshfeld's and Voronoi's, in our DFT code", "nearest_atoms_of_the_replaced_atom_Å": {"Si": [1.88, 1.88, 1.88, 1.89]}, "by_charge": {"+1": {"no_atom_moved_in_this_functional": true, "nearest_atoms_Å": {"Si": [2.3, 2.3, 2.3, 2.31]}, "guest_off_its_site_Å": 0.01, "largest_move_of_a_host_atom_Å": 0.43, "the_cell's_moment_μB": 0, "highest_filled_orbital": {"eV": 0.08, "percent_on_the_guest": 13}, "lowest_empty_orbital": {"eV": 3.22, "percent_on_the_guest": 2}}, "0": {"nearest_atoms_Å": {"Si": [2.32, 2.32, 2.32, 2.33]}, "guest_off_its_site_Å": 0.03, "largest_move_of_a_host_atom_Å": 0.45, "the_cell's_moment_μB": 1, "moment_on_the_guest_μB": 0.02, "highest_filled_orbital": {"eV": 2.79, "percent_on_the_guest": 2}, "lowest_empty_orbital": {"eV": 3.3, "percent_on_the_guest": 2}}}}, "DD-RSH-CAM": {"moments_and_shares": "Hirshfeld's and Voronoi's, in our DFT code", "nearest_atoms_of_the_replaced_atom_Å": {"Si": [1.88, 1.88, 1.88, 1.89]}, "by_charge": {"+2": {"is_settled": false, "nearest_atoms_Å": {"Si": [2.33, 2.33, 2.34, 2.35]}, "guest_off_its_site_Å": 0.03, "largest_move_of_a_host_atom_Å": 0.46, "the_cell's_moment_μB": 1, "moment_on_the_guest_μB": 0.21, "highest_filled_orbital": {"eV": -0.03, "percent_on_the_guest": 11}, "lowest_empty_orbital": {"eV": 0.96, "percent_on_the_guest": 19}}, "+1": {"is_settled": false, "no_atom_moved_in_this_functional": true, "nearest_atoms_Å": {"Si": [2.3, 2.3, 2.3, 2.31]}, "guest_off_its_site_Å": 0.01, "largest_move_of_a_host_atom_Å": 0.43, "the_cell's_moment_μB": 0, "highest_filled_orbital": {"eV": 0.09, "percent_on_the_guest": 13}, "lowest_empty_orbital": {"eV": 3.43, "percent_on_the_guest": 2}}, "0": {"is_settled": false, "nearest_atoms_Å": {"Si": [2.31, 2.32, 2.32, 2.33]}, "guest_off_its_site_Å": 0.03, "largest_move_of_a_host_atom_Å": 0.46, "the_cell's_moment_μB": 1, "moment_on_the_guest_μB": 0.02, "highest_filled_orbital": {"eV": 2.72, "percent_on_the_guest": 2}, "lowest_empty_orbital": {"eV": 3.51, "percent_on_the_guest": 2}}}}}, "structure": {"host": {"relaxed_in": "r²SCAN", "relaxed_by": "our DFT code", "cell": {"a": 3.078, "c": 10.077}, "sites": [["Si", "2a", 0, 0, 0], ["Si", "2b", "1/3", "2/3", 0.2501], ["C", "2a", 0, 0, 0.1874], ["C", "2b", "1/3", "2/3", 0.4381]], "starting_structure": "a calculated one from the Alexandria database"}, "defect_in_r²SCAN": {"supercell_vectors_Å": [[0.0, 0.0, 10.077], [9.233, 5.331, 0.0], [0.0, 10.662, 0.0]], "the_16_nearest_atoms_from_the_guest_by_charge_Å": {"+1": [["Si", 1.88, 1.08, 0.78], ["Si", -1.88, 1.09, 0.78], ["Si", 0.0, -2.17, 0.78], ["Si", 0.0, 0.0, -2.31], ["C", 1.59, 2.74, 0.01], ["C", -3.17, 0.01, 0.01], ["C", 3.17, 0.01, 0.01], ["C", -1.58, -2.75, 0.01], ["C", -1.59, 2.74, 0.01], ["C", 1.58, -2.75, 0.01], ["C", 1.59, 0.92, -2.6], ["C", 0.0, -1.83, -2.61], ["C", -1.59, 0.92, -2.61], ["C", 0.0, -1.84, 2.6], ["C", -1.59, 0.92, 2.6], ["C", 1.59, 0.92, 2.6]], "0": [["Si", 1.9, 1.1, 0.74], ["Si", 0.02, -2.2, 0.75], ["Si", -1.89, 1.12, 0.75], ["Si", 0.02, 0.01, -2.33], ["C", -1.57, 0.93, 2.56], ["C", 0.02, -1.82, 2.56], ["C", -3.15, 0.01, -0.05], ["C", -1.56, -2.74, -0.04], ["C", 1.61, 0.93, 2.56], ["C", -1.56, 2.76, -0.05], ["C", 1.61, -2.74, -0.05], ["C", 1.61, 2.75, -0.04], ["C", 3.19, 0.01, -0.04], ["C", -1.57, 0.93, -2.65], ["C", 0.02, -1.82, -2.65], ["C", 1.61, 0.93, -2.65]]}}}, "notes": {"on all the methods": ["Charges from +3 to −1 were calculated, in a supercell of 96 atoms whose images lie 10.1 Å apart. There, at one mean-value k-point, away from Γ, VASP relaxed 58 defect structures with PBEsol, and then, with r²SCAN, the best at each charge that the defect held. A relaxation stops, often at its first step in the second functional, once it is predicted to gain under 4 meV more in the first or 8 meV in the second (16 after its first step), and that gain is counted. One that runs out of steps may have up to 50 meV left. The size correction (after Kumagai and Oba) uses a static permittivity of 9.8 to 10.4 by axis. Of the structures in PBEsol, 16 began from random distortions on the reported site, at charges of +2, +1, 0 and −1. Where PBEsol left other forms near the best there, the lowest few were relaxed in r²SCAN too. That stage found no clearly lower state that is counted. Each of two sites of C had its own search through the charges. The numbers here are for the site C2, on which the defect costs least in r²SCAN, to within 0.05 eV, at a charge of 0.", "An element's sites are numbered in the order in which the structure lists them.", "Every value leaves out spin–orbit coupling, which in r²SCAN hardly changes the host's gap.", "The host was relaxed with its symmetry kept. On a coarser k-mesh that both codes took, VASP's gap with the supercell's PAW files differs from our DFT code's in HSE06 by +0.004 eV (+0.1%), and in DD-RSH-CAM by +0.027 eV (+0.8%).", "DD-RSH-CAM's share of exact exchange comes from the electronic permittivity in r²SCAN, and wasn't made self-consistent. Fitted to the screening in the random-phase approximation on r²SCAN's bands, its inverse range is 1.45 Å⁻¹.", "The search can still miss a lower structure. In 91 settled defects of a random sample, twelve further random starting structures at each charge that they held lowered the least energy at some Fermi level by over 0.1 eV in 11, in r²SCAN's first supercell. The median of those falls was 0.4 eV (17% of the gap), and the largest 1.9 eV. Counting unstable charges too, 27 of 424 states fell by over 0.1 eV. This record's values include no such further random structures.", "To scale any error here, 0.1 eV is 3.2% of this crystal's gap in HSE06. The tests and other runs of ours that the methods' notes cite mostly used earlier builds of the programs."], "on r²SCAN": ["Aligned by the mean electrostatic potential, HSE06's valence-band top lies 0.48 eV below r²SCAN's, and its conduction-band bottom 0.05 eV above r²SCAN's, whose gap is 2.61 eV with the supercell's settings. Unless it is said below, a deep level stays put while those edges move, so its depth changes by that edge's shift.", "With r²SCAN, VASP also relaxed the states that are stable or nearly so in a larger supercell, of 184 atoms whose images lie 13.0 Å apart, and corrected them likewise. That changed their energies by −0.08 eV at +1, 0.00 eV at 0 and +0.05 eV at −1. The results include those changes, while the structures are the first cell's. Any other charge takes the change of the nearest one that was repeated. Counting from the valence-band top, the first cell alone gave (+1/0) at 2.94 eV.", "At a charge of 0 the electron has a wide orbital made of the band's own states, so that electron's energy is counted from the conduction-band bottom, and moves with it from r²SCAN to HSE06.", "At a charge of +1, it has 4 Si at 2.31 Å, where C had 4 Si at 1.89 Å. At a charge of 0, with one unpaired electron, it has 4 Si at 2.32 Å, where C had 4 Si at 1.89 Å.", "At a charge of −1 the extra electrons spread widely from each of the search's usual starting structures that settled in PBEsol, whose conduction band lies too low. So four distorted starting structures were relaxed again at a k-point where that band lies 0.77 eV higher. None gave a settled structure with those electrons localised in the gap. A DX centre isn't ruled out.", "The levels on the other site are only for information, and are from r²SCAN's energies in the first supercell, counted from HSE06's valence-band top. On C1 it costs 0.02 eV more in mid-gap, and has (+1/0) at 3.05 eV.", "These numbers aren't settled, and are only for information. With the Fermi level at the valence-band top, the formation energy came out at 6.03 eV at a charge of +3.", "With the Fermi level at the valence-band top, the formation energy is 11.28 eV at a charge of −1. By these runs that charge is never stable, and in a larger cell the defect may not keep it.", "The supercell's shape and volume were held, and the strain around this Sb reaches its images, so the formation energies may be too high or too low.", "The level (+1/0) is probably shallow, since nearly all of its depth is the correction for the cell's size. At a charge of +2, where it isn't stable, the last carriers may be the band's own, which only so small a cell holds near the defect. HSE06 often makes so wide a gap too narrow, by a few tenths of an eV or, in the widest, by over 2 eV, so levels may lie further from one edge or both than is given, and one just inside the true gap may be missed. The edges' error also passes into the formation energies of charged states, and of those with a shallow or localised carrier.", "The chemical potentials rest on energies at 0 K in r²SCAN, by our DFT code, of the elements, the host and any competing phases, each relaxed within its symmetry and searched for lower magnetic states in small cells. Those phases were picked from lists of known and predicted crystals by earlier calculations and learned potentials' estimates, so one may have been missed. Unmeasured cells that seem to be only the host with a little of the guest weren't counted.", "Only the nearest neighbours are listed, so longer bonds may be left out."], "on HSE06": ["Our DFT code then relaxed the perfect cell and five of the defect's structures in HSE06, on the same lattice. The perfect cell's atoms hardly moved. The valence-band top and the gap of 3.14 eV are HSE06's by our DFT code for the crystal's own cell, whose atoms were relaxed likewise, but on a k-mesh and with its symmetry kept. That hardly changed the gap.", "A carrier is widely spread in the hybrid. Such an electron's level is less sure.", "At each structure's end our DFT code searched for a lower electronic state, with the net spin free. The atoms were held in that search, so it can miss a state that is lower only once they have moved. For the states that count it found none more than 0.03 eV lower.", "With r²SCAN, VASP also relaxed the states that are stable or nearly so in a larger supercell, of 184 atoms whose images lie 13.0 Å apart, and corrected them likewise. That changed their energies by −0.08 eV at +1, 0.00 eV at 0 and +0.05 eV at −1. HSE06 wasn't run in that cell, and its energies at those charges are given the same changes. Any other charge takes the change of the nearest one that was repeated.", "As the Fermi level rises through the gap, the defect's charge goes from +1 to 0. (+1/0) lies 2.95 eV above the valence-band top and 0.19 eV below the conduction-band bottom. No negative state was found to be stable in the gap (though the crossing (0/−1) lies only 0.13 eV inside the conduction band).", "Counting from the valence-band top, the study from r²SCAN's energies, in the same gap, has (+1/0) at 3.03 eV.", "At a charge of +1, it has 4 Si at 2.31 Å, where C had 4 Si at 1.89 Å. At a charge of 0, with one unpaired electron, it has 4 Si at 2.32 Å, where C had 4 Si at 1.89 Å.", "The defect's own relaxation in HSE06 gained 0.05 eV at +3, 0.01 eV at +2, 0.00 eV at +1, 0.01 eV at 0 and 0.02 eV at −1. At a charge of 0 a carrier has a wide orbital, which in so small a cell gains up to 0.13 eV too much by exchange with itself, so it may be bound that much less.", "The following capture's numbers are only for information, and aren't settled, since a carrier has a wide orbital, which so small a cell confines. At a charge of 0 the defect can capture a hole from the valence-band top, which frees 2.95 eV. The atoms then move, by 0.6 amu^½ Å in mass-weighted distance, and give 0.16 eV to phonons, so the emission peaks at 2.79 eV. Of that relaxation, 0.08 eV is the correction for the cell's size, mostly for the ions' polarisation beyond it. The motion and its forces are only those within the cell. By the forces that set off that motion, the phonons' mean energy is 78 meV, and so the Huang–Rhys factor is 2.0. That makes the band 0.26 eV wide at half its height in the cold, and 0.27 eV at 300 K. The two states' parabolas cross 12.5 eV up, which is the classical barrier to capture without light. Any error in HSE06's gap passes into these energies.", "At a charge of −1 the extra electrons spread widely from each of the search's usual starting structures that settled in PBEsol, whose conduction band lies too low. So four distorted starting structures were relaxed again at a k-point where that band lies 0.77 eV higher. None gave a settled structure with those electrons localised in the gap. A DX centre isn't ruled out.", "The levels on the other site are only for information, and are from r²SCAN's energies in the first supercell, counted from HSE06's valence-band top. On C1 it costs 0.02 eV more in mid-gap, and has (+1/0) at 3.05 eV.", "HSE06 often makes so wide a gap too narrow, by a few tenths of an eV or, in the widest, by over 2 eV, so levels may lie further from one edge or both than is given, and one just inside the true gap may be missed.", "Only the nearest neighbours are listed, so longer bonds may be left out."], "on DD-RSH-CAM": ["Our DFT code then relaxed the perfect cell and five of the defect's structures in DD-RSH-CAM, on the same lattice. The perfect cell's atoms hardly moved. The valence-band top and the gap of 3.34 eV are DD-RSH-CAM's by our DFT code for the crystal's own cell, whose atoms were relaxed likewise, but on a k-mesh and with its symmetry kept. That hardly changed the gap. DD-RSH-CAM's share of exact exchange falls from 100% at short range to 15% at long range, which is the inverse of the crystal's electronic permittivity, and is half way between at 0.3 Å.", "At each structure's end our DFT code searched for a lower electronic state, with the net spin free. The atoms were held in that search, so it can miss a state that is lower only once they have moved. For the states that count it found none more than 0.03 eV lower.", "With r²SCAN, VASP also relaxed the states that are stable or nearly so in a larger supercell, of 184 atoms whose images lie 13.0 Å apart, and corrected them likewise. That changed their energies by −0.08 eV at +1, 0.00 eV at 0 and +0.05 eV at −1. DD-RSH-CAM wasn't run in that cell, and its energies at those charges are given the same changes. Any other charge takes the change of the nearest one that was repeated.", "Its levels in DD-RSH-CAM aren't settled, since at a charge of 0 a carrier has a wide orbital, which in so small a cell gains up to 0.3 eV too much by exchange with itself.", "Counting from the valence-band top, the study from r²SCAN's energies, in HSE06's gap of 3.1 eV, has (+1/0) at 3.03 eV. That puts (+1/0) 0.11 eV below HSE06's conduction-band bottom.", "These further numbers aren't settled. By DD-RSH-CAM's own states, at +3, +2, +1, 0 and −1, (+2/+1) lies 0.04 eV above the valence-band top, and (+1/0) lies 0.32 eV below the conduction-band bottom. The energy of so spread an electron depends on the cell. At its one k-point, the perfect crystal's lowest empty level lies 0.41 eV above the conduction-band bottom, and the electron gains up to 0.27 eV by exchange with itself."]}, "run_times": ["HSE06 single point, with a search for lower states, in our DFT code (96 atoms): 147 s on 8 vCPUs (AMD EPYC).", "HSE06 relaxation, with a search for lower states, in our DFT code (96 atoms): 65 s on 8 vCPUs (AMD EPYC).", "HSE06 band edges of the host in our DFT code, 2 runs (8 atoms): 6 to 9 s each on 16 vCPUs (AMD EPYC).", "HSE06 relaxation of the host's own cell in our DFT code (8 atoms): 11 s on 8 vCPUs (AMD EPYC).", "HSE06 relaxation, with a search for lower states, in our DFT code, 5 runs (96 atoms): 12 to 32 s each on one H200.", "DD-RSH-CAM single point, with a search for lower states, in our DFT code (96 atoms): 237 s on 8 vCPUs (AMD EPYC).", "DD-RSH-CAM relaxation, with a search for lower states, in our DFT code (96 atoms): 75 s on 8 vCPUs (AMD EPYC).", "DD-RSH-CAM band edges of the host in our DFT code, 2 runs (8 atoms): 7 to 9 s each on 16 vCPUs (AMD EPYC).", "DD-RSH-CAM relaxation of the host's own cell in our DFT code (8 atoms): 19 s on 8 vCPUs (AMD EPYC).", "DD-RSH-CAM relaxation, with a search for lower states, in our DFT code, 5 runs (96 atoms): 18 to 75 s each on one H200.", "HSE06 single point, with a search for lower states, in our DFT code (96 atoms): 10 s on one H200.", "HSE06 single point of a reference in our DFT code, 2 runs (2 to 4 atoms): 16 to 23 s each on 8 vCPUs (AMD EPYC).", "r²SCAN single point, with a search for lower states, in our DFT code, 3 runs (96 atoms): 39 to 92 s each on 8 vCPUs (AMD EPYC, Intel Xeon).", "r²SCAN single point of a reference in our DFT code, 2 runs (2 to 4 atoms): 4 to 5 s each on 8 vCPUs (AMD EPYC)."]}